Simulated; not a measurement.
{"material": "amorphous Hf₄₆Ti₂₉Al₁₄Si₁₁ oxide", "family": "amorphous high-κ oxides", "design": {"base": "Hf", "second": "Al", "second_percent": 14, "third": "Si", "third_percent": 11, "fourth": "Ti", "fourth_percent": 29, "nitrogen": 0}, "nominal_atomic_percent": {"Al": 4.78, "Hf": 15.7, "O": 65.87, "Si": 3.75, "Ti": 9.9}, "method": "One cell of this glass, which learned potentials quenched from the melt and DFT then relaxed. One cell's values scatter about the glass's. Springs kept the hot anions from pairing. So fast a quench leaves more disorder than a real glass has, and the composition may really crystallise or unmix. VASP then calculated the cells in r²SCAN+rVV10 at one k-point, without spin. A cell counts as relaxed if no force is over 0.15 eV/Å. A learned potential proposes how the ions follow a strain or a field, and directions in which it slides are pinned. That can leave one cell's modulus a fifth too high. The moduli are Voigt's averages, an upper bound. Neighbours are counted within 1.32 times the cation's usual distance to its three nearest anions, and their means are over the cations. The mean bond length averages each kind of bond's median. The formation energy is from the elements' crystals and molecules, whose runs had their own cutoff and k-meshes, with no correction. The electrons' responses are plain r²SCAN's. The spectrum is of independent electrons on a finer mesh, with the empty bands raised by HSE06's shift. Tauc's line is fitted where α is 30,000 to 200,000 per cm, and no gap is given where it ends well below the cells' lowest transitions. The index is at 633 nm, from ε∞ in a finite field, with that spectrum's dispersion.", "check_against_measurements": {"summary": "Against measurements on dense films and bulk glasses of oxides and oxynitrides, this method's mean error, and its root-mean-square error in a change, were: density 1% low and 5% (45 cases); Young's modulus 18% low and 21% (29 cases); index 1% high and 3% (34 cases); dielectric constant κ 3% low and 37% (76 cases); Tauc gap 13% low and 23% (31 cases, and 1 with no value). Over amorphous materials of all sorts, they were 1% high and 2% for 50 bond lengths, and 1% high and 13% for 53 coordination numbers. No formation energy or thermal conductivity was compared.", "properties": {"density": {"bar": "met", "least_change_taken_as_resolved": "12%"}, "Young's modulus": {"bar": "missed, with an error in a change of 21% (23% among films), against a bar of 11% and 64% for predicting no change", "least_change_taken_as_resolved": "26%"}, "refractive index": {"bar": "missed, with an error in a change of 4.1% among films, against a bar of 3.5% and 19% for predicting no change", "least_change_taken_as_resolved": "7%"}, "dielectric constant κ": {"bar": "missed, with an error in a change of 37% (45% among films), against a bar of 15% and 90% for predicting no change", "least_change_taken_as_resolved": "57%"}, "Tauc gap": {"bar": "missed, with an error in a change of 23%, against a bar of 9% and 39% for predicting no change", "least_change_taken_as_resolved": "26%"}, "mean bond length": {"bar": "missed, with an error in a change of 2.7% among films, against a bar of 2% and 22% for predicting no change", "least_change_taken_as_resolved": "4%"}, "mean coordination number": {"bar": "missed, with an error in a change of 13% (15% among films), against a bar of 10% and 69% for predicting no change", "least_change_taken_as_resolved": "17%"}}}, "atoms_in_the_cell": {"Al": 4, "Hf": 16, "O": 66, "Si": 4, "Ti": 10}, "density_g_per_cm3": 6.688, "youngs_modulus_gpa": 120.537, "mean_coordination": 5.882, "mean_bond_length_angstrom": 2.001, "formation_energy_ev_per_atom": -3.445, "bulk_modulus_gpa": 88.767, "shear_modulus_gpa": 47.318, "failures": [], "structure_from_the_learned_potential": {"cubic_cell_side_angstrom": 10.513, "positions_angstrom": {"Al": [[7.171, 4.614, 8.207], [6.394, 8.911, 5.751], [8.068, 7.047, 9.317], [6.495, 7.919, 0.767]], "Hf": [[9.297, 9.666, 6.885], [3.263, 0.597, 3.558], [9.236, 9.879, 0.065], [2.505, 4.439, 7.718], [5.527, 3.129, 2.99], [1.35, 0.947, 0.909], [0.185, 1.571, 4.669], [2.661, 4.302, 4.447], [8.17, 4.039, 5.104], [3.431, 8.686, 7.879], [3.561, 8.526, 0.782], [4.764, 2.315, 9.748], [6.141, 10.206, 8.573], [0.367, 4.694, 2.396], [0.963, 6.608, 6.04], [0.863, 7.18, 9.826]], "O": [[1.784, 8.685, 3.691], [6.942, 7.433, 2.44], [9.732, 1.272, 0.676], [5.972, 0.882, 10.508], [2.728, 7.741, 9.52], [4.882, 4.884, 4.169], [4.069, 7.427, 2.733], [9.419, 2.696, 5.988], [9.489, 5.806, 5.789], [6.569, 6.373, 8.573], [0.525, 5.292, 10.471], [8.956, 4.048, 3.107], [5.002, 6.957, 0.274], [2.863, 1.934, 10.411], [10.339, 3.201, 8.955], [7.631, 5.963, 4.189], [4.49, 9.398, 9.548], [1.383, 4.548, 6.086], [3.661, 2.59, 3.784], [0.847, 3.388, 3.927], [6.805, 2.876, 4.464], [5.459, 9.258, 1.392], [7.648, 6.517, 0.411], [7.812, 2.954, 8.071], [0.869, 6.145, 3.859], [0.249, 0.855, 7.054], [2.973, 10.263, 1.614], [9.141, 1.345, 3.316], [9.766, 6.376, 1.986], [7.026, 2.398, 1.696], [2.59, 10.419, 7.845], [10.437, 8.125, 6.9], [2.126, 1.11, 5.434], [5.413, 7.305, 5.065], [5.757, 4.105, 9.248], [5.187, 1.356, 8.129], [8.796, 5.34, 8.875], [4.489, 3.32, 1.154], [9.394, 7.983, 4.105], [9.66, 10.301, 5.039], [8.86, 0.348, 8.694], [3.067, 6.199, 5.147], [7.85, 7.881, 6.197], [0.721, 9.889, 10.301], [1.05, 3.042, 1.229], [1.589, 7.583, 1.223], [2.426, 8.18, 6.218], [7.699, 10.342, 1.664], [1.281, 6.113, 8.054], [3.91, 4.036, 6.296], [9.837, 9.14, 1.975], [4.166, 9.683, 4.637], [7.289, 8.788, 9.855], [2.258, 2.482, 7.785], [6.696, 4.843, 6.467], [4.103, 6.161, 7.704], [1.293, 0.924, 2.987], [3.26, 4.625, 9.703], [7.296, 10.163, 6.847], [7.087, 9.573, 4.215], [5.264, 8.917, 7.16], [9.577, 7.99, 9.482], [8.987, 4.051, 0.704], [2.505, 4.803, 2.338], [5.208, 0.979, 2.661], [6.294, 4.972, 2.224]], "Si": [[1.901, 1.088, 7.072], [8.587, 6.965, 5.088], [6.114, 0.247, 1.523], [9.783, 4.431, 9.853]], "Ti": [[3.304, 8.078, 4.512], [7.986, 5.735, 2.056], [2.763, 3.77, 0.813], [8.734, 2.398, 1.834], [9.318, 2.109, 7.89], [4.932, 5.813, 9.355], [4.967, 5.531, 6.0], [0.439, 7.785, 2.763], [5.561, 6.521, 3.288], [8.632, 9.843, 3.451]]}}, "structure_relaxed_by_dft": {"cubic_cell_side_angstrom": 10.461, "positions_angstrom": {"Al": [[7.092, 4.57, 8.181], [6.202, 8.979, 5.625], [7.995, 7.038, 9.189], [6.519, 7.967, 0.771]], "Hf": [[9.134, 9.62, 6.81], [3.298, 0.515, 3.596], [9.18, 9.808, 10.441], [2.423, 4.408, 7.75], [5.495, 3.062, 2.961], [1.308, 0.863, 0.987], [0.236, 1.568, 4.701], [2.666, 4.217, 4.486], [8.122, 4.032, 5.037], [3.416, 8.512, 7.895], [3.609, 8.482, 0.823], [4.568, 2.293, 9.556], [6.053, 10.179, 8.492], [0.396, 4.725, 2.444], [0.929, 6.577, 6.043], [0.865, 7.249, 9.846]], "O": [[1.885, 8.747, 3.7], [6.896, 7.388, 2.427], [9.697, 1.261, 0.577], [5.874, 0.931, 10.356], [2.813, 7.532, 9.579], [4.889, 4.794, 4.171], [4.071, 7.376, 2.723], [9.342, 2.713, 5.976], [9.413, 5.813, 5.738], [6.47, 6.313, 8.548], [0.455, 5.351, 0.0], [8.915, 4.047, 3.022], [5.064, 6.933, 0.31], [2.75, 1.867, 10.441], [10.39, 3.308, 8.828], [7.567, 5.945, 4.154], [4.413, 9.361, 9.501], [1.343, 4.509, 6.116], [3.639, 2.541, 3.766], [0.82, 3.403, 3.974], [6.803, 2.813, 4.411], [5.467, 9.294, 1.351], [7.694, 6.586, 0.389], [7.802, 2.936, 8.159], [0.901, 6.193, 3.887], [0.3, 0.942, 6.985], [2.955, 10.187, 1.648], [9.178, 1.383, 3.233], [9.714, 6.384, 2.037], [6.991, 2.136, 1.696], [2.5, 10.233, 7.843], [10.354, 8.131, 6.75], [2.206, 1.118, 5.454], [5.363, 7.23, 5.027], [5.631, 4.066, 9.147], [5.073, 1.334, 7.967], [8.719, 5.351, 8.767], [4.473, 3.219, 1.115], [9.318, 7.999, 4.052], [9.574, 10.32, 5.013], [8.859, 0.34, 8.599], [3.087, 6.127, 5.132], [7.748, 7.925, 6.131], [0.755, 9.694, 10.247], [0.966, 3.032, 1.304], [1.598, 7.531, 1.303], [2.425, 8.115, 6.183], [7.703, 10.196, 1.546], [1.249, 6.154, 8.063], [3.86, 3.995, 6.322], [9.915, 9.204, 1.974], [4.328, 9.578, 4.705], [7.238, 8.776, 9.723], [2.429, 2.399, 7.869], [6.674, 4.779, 6.431], [4.016, 6.114, 7.683], [1.331, 0.932, 3.042], [3.203, 4.537, 9.716], [7.153, 10.206, 6.74], [7.061, 9.566, 4.125], [5.224, 8.796, 7.157], [9.513, 7.976, 9.321], [8.831, 4.023, 0.591], [2.523, 4.75, 2.39], [5.163, 0.946, 2.661], [6.285, 4.889, 2.175]], "Si": [[1.961, 1.046, 7.094], [8.51, 6.985, 5.046], [6.149, 0.384, 1.459], [9.717, 4.473, 9.759]], "Ti": [[3.345, 7.994, 4.542], [7.968, 5.722, 1.996], [2.732, 3.679, 0.885], [8.738, 2.39, 1.753], [9.314, 2.143, 7.839], [4.84, 5.793, 9.361], [4.929, 5.473, 5.993], [0.498, 7.827, 2.802], [5.549, 6.429, 3.253], [8.612, 9.841, 3.393]]}}, "run_times": ["melt and quench on the learned potential PET-MAD-S 1.6 (with VASP's single points, to correct its pressure), 6 runs (100 to 102 atoms): 6,930 to 21,890 s each on 4 vCPUs (AMD EPYC).", "r²SCAN+rVV10 relaxation in VASP, 6 runs (100 to 102 atoms): 427 to 6,207 s each on 16 vCPUs (AMD EPYC, Intel Xeon).", "r²SCAN response to a field in VASP, 4 runs (100 to 102 atoms): 892 to 2,267 s each on 16 vCPUs (AMD EPYC, Intel Xeon).", "r²SCAN+rVV10 force constants in VASP, 4 runs (100 to 102 atoms): 647 to 1,504 s each on 16 vCPUs (AMD EPYC, Intel Xeon).", "r²SCAN+rVV10 elastic constants in VASP, 6 runs (100 to 102 atoms): 1,078 to 1,934 s each on 16 vCPUs (AMD EPYC, Intel Xeon).", "HSE06 levels in VASP, 4 runs (100 to 102 atoms): 191 to 322 s each on 16 vCPUs (AMD EPYC, Intel Xeon).", "r²SCAN optical spectrum in VASP, 4 runs (100 to 102 atoms): 603 to 1,036 s each on 16 vCPUs (AMD EPYC, Intel Xeon)."]}